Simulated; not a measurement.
{"formula": "Ag9O2F14", "space_group": "P1", "property": "orbital make-up of the electronic states", "method": {"name": "r²SCAN+rVV10, with Löwdin's projections of the states", "program": "our DFT code", "known_error": "In our tests on 61 crystals, our DFT code and VASP agreed within 0.05 eV on a centre and 1 point on a share nine times in ten, but another choice of orbitals often changes a share by 10 to 60% of itself, and typically moves a centre by 0.1 eV, or by 0.3 for an early metal's d and 0.7 for a metal's p."}, "notes": ["Our DFT code projects the states on free atoms' orbitals, made orthogonal by Löwdin's method, and our own script averages over energy, so counts and shares are approximate.", "A shell's centre is the mean energy of the middle 80% of its filled states, over all its element's atoms, and its marks are the means around their 10% and 90% points. Its count includes its share of the bonds, so a formally empty shell has one too.", "What a shell has below the lowest energy that is counted, as in the 2s bands of N, O and F, is left out, so its count can be short.", "Energies are from the valence-band top, and states are counted down to −12 eV. A shell may have gaps between its marks, so its centre is a mean and needn't be a level. Weight in a distant band can pull a mark far out, and the centre too.", "The shares of the highest filled and the lowest empty state are means over any states that are degenerate with them. Those within 0.3 eV can differ, since a flatter band nearby can outweigh that state.", "The rest of the states lies in shells that aren't named, such as most elements' outer s, or in no orbital, as between the atoms. Most metals' empty p shells aren't projected on, so their neighbours' counts and shares take in part of that weight.", "The remaining notes are on the crystal's structure and ground state.", "Without a U, the gap in r²SCAN+rVV10 of a compound with moments on an open d shell can be several times too narrow.", "r²SCAN+rVV10 can choose the wrong magnetic order, or give one to a crystal that really has none."], "caution": "The crystal's structure or ground state is in some doubt; see the notes after the results.", "structure": {"cell": {"a": 6.447, "b": 6.586, "c": 9.195, "alpha": 85.54, "beta": 86.96, "gamma": 61.99}, "sites": [["Ag", "1a", 0, 0, 0], ["Ag", "1a", 0.0089, 0.6415, 0.7162], ["Ag", "1a", 0.3111, 0.3824, 0.0046], ["Ag", "1a", 0.3514, 0.0009, 0.6756], ["Ag", "1a", 0.3701, 0.6436, 0.344], ["Ag", "1a", 0.6739, 0.3702, 0.6373], ["Ag", "1a", 0.6866, 0.0269, 0.3494], ["Ag", "1a", 0.7039, 0.6871, 0.0183], ["Ag", "1a", 0.9829, 0.3307, 0.3347], ["O", "1a", 0.0085, 0.7032, 0.9392], ["O", "1a", 0.6671, 0.3338, 0.4103], ["F", "1a", 0.0453, 0.9313, 0.2949], ["F", "1a", 0.2618, 0.3752, 0.2381], ["F", "1a", 0.321, 0.9625, 0.9047], ["F", "1a", 0.3364, 0.3483, 0.7742], ["F", "1a", 0.3474, 0.6621, 0.5735], ["F", "1a", 0.3674, 0.048, 0.4472], ["F", "1a", 0.4228, 0.6413, 0.1137], ["F", "1a", 0.6469, 0.0964, 0.0533], ["F", "1a", 0.6929, 0.5062, 0.8313], ["F", "1a", 0.6971, 0.9425, 0.6599], ["F", "1a", 0.7238, 0.7335, 0.2556], ["F", "1a", 0.9676, 0.2903, 0.0898], ["F", "1a", 0.9859, 0.5189, 0.5185], ["F", "1a", 1, 0.0898, 0.684]], "relaxed_in": "r²SCAN+rVV10", "starting_structure": "a calculated one from the Alexandria database"}, "values": {"filled_shells": {"Ag 4d": {"electrons_per_atom": 9.3, "centre_eV": -2.71, "lower_mark_eV": -5.4, "upper_mark_eV": -1.0}, "O 2p": {"electrons_per_atom": 4.9, "centre_eV": -3.81, "lower_mark_eV": -6.1, "upper_mark_eV": -0.6}, "F 2p": {"electrons_per_atom": 5.6, "centre_eV": -3.75, "lower_mark_eV": -5.7, "upper_mark_eV": -1.4}}, "shares_within_0.3_eV_of_the_valence_band_top_percent": {"Ag 4d": 50, "F 2p": 29, "O 2p": 17, "the rest": 3}, "shares_within_0.3_eV_of_the_conduction_band_bottom_percent": {"Ag 4d": 55, "F 2p": 24, "O 2p": 17, "the rest": 4}, "shares_of_the_highest_filled_state_percent": {"Ag 4d": 47, "F 2p": 30, "O 2p": 20, "the rest": 4}, "shares_of_the_lowest_empty_state_percent": {"Ag 4d": 57, "F 2p": 21, "O 2p": 16, "the rest": 5}, "other_spins_edge_below_the_valence_band_top_eV": 0.04, "other_spins_edge_above_the_conduction_band_bottom_eV": 0.07, "top_and_bottom_have_opposite_spins": false}, "ground_state": {"method": "r²SCAN+rVV10", "program": "our DFT code", "energy_above_hull_meV_per_atom": 45, "magnetic_order": "ferrimagnetic", "kind_of_order_is_decided_in_this_method": false}, "notes_on_the_results": {"notes": ["The remaining notes are on the crystal's structure and ground state.", "The crystal's relaxation began in space group P-3 with 25 atoms in the primitive cell, and didn't keep that symmetry.", "The crystal's strongest bonds, judged by their lengths, formed layers before its relaxation, and now form a three-dimensional network.", "The magnetic order is undecided, since the lowest states are too close to rank with confidence."]}, "run_times": {"this_property": ["Our DFT code, r²SCAN+rVV10 single point with density of states (25 atoms, 100 k-points, 600-point k-mesh for the density of states, spin-polarised): 28 min on 16 vCPUs (Intel Xeon)."]}}